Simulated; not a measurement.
{"series": "Guests making the same hops into vacancies of amorphous Ti₄₂C₁₇N₄₁, in which only the guest changes", "guest": "Ge", "host": "amorphous Ti₄₂C₁₇N₄₁", "what": "One Ge atom on a site of Ti, hopping into a vacancy of that site's element beside it. A real glass needn't diffuse by vacancies, which can close up, above all when it's warm.", "method": "Plane-wave PAW DFT in our DFT code, in neutral cells at the host's own lattice, with a Gaussian smearing of 0.1 eV and no vibrational terms. r²SCAN relaxed the atoms to about 0.025 eV/Å, and ran climbing-image elastic bands to 0.06, at the one k-point (¼, ¼, ¼) and without the program's default test that a top has only one unstable direction. Its energies are single points with a search for lower electronic states, on a shifted 2×2×2 mesh, with a smooth cutoff centred on 510 eV, and are extrapolated to no smearing. PBEsol and RPBE have the same structures, scaled to the host's volume in that functional, with no relaxation or search of their own, so a very low barrier can come out negative. They start from r²SCAN's state, or for a foreign guest from V to Ni afresh, with a moment on it.", "search": "The learned potential PET-MAD-S 1.6 tried 24 random vacancies, each with up to three of its nearest like atoms. 22 stayed open at both ends of a hop with a barrier, and each took its easiest such hop. r²SCAN ran 12 of them for the host's own atom, and these are among those that it confirmed. So they aren't a fair sample of all its sites, and probably favour that atom over a guest. A guest starts from that atom's band. The potential also relaxed three bowed paths for it, and r²SCAN ran the lowest that went another way, if that was about as low. Other neighbours' hops, and the vacancy's way back round the guest, weren't tried.", "definitions": "The substitution energy is that of exchanging a host atom for the guest, with both elements as reservoirs. It and the binding count from any lower state to which the host relaxed once its atom was put back (host_settled_by_eV). A vacancy's formation energy is against its own element too. The binding is positive where the guest makes the vacancy cheaper to form. The barrier is the path's top over its start. The activation over the host's own atom is the guest's barrier, less that atom's on the same hop and less the binding. An element's reference is its crystal, relaxed in each functional: diamond-type Ge; hexagonal close-packed Ti. A rate is (kT/h) exp(−barrier/kT), with that prefactor assumed, for a guest that is already at the start. It ignores the hop back, and so is no rate of diffusion. Neighbours lie within 0.45 Å of the sum of the two covalent radii. Charges and volumes are Bader's, and are null where the program warned of unstable basins at or beside the guest, and for Be, whose charges proved erratic. Moments are Hirshfeld's, and in a host that is otherwise no magnet a small one on the cell alone may be an artefact. atoms_near lists those within 3.6 Å of the guest, by their x, y and z from it in Å. band is at the one k-point, and gives each image's distance of the guest from its start in Å, and its energy in eV. Of the other bands, an unfinished one was usually stopped as too high, so its top is no saddle, and one to no well ends under 0.05 eV below its top. band's_warnings are the program's own codes. estimated_change_at_a_relaxed_volume_eV comes from the pressures and the bulk modulus, and isn't included in any value.", "lab_check": "This sort of host hasn't been checked. In metallic glasses, changes between guests in the main method's mean activation over the host's own atom missed those in measured activation energies of diffusion by 105% of their size.", "known_errors": "Sites differ, and one guest's barriers in one host scatter by a median 60% of their mean. A missed path leaves a barrier too high. Twice as many bowed paths from another seed moved 48 barriers by a mean of 0.000 eV (0.0% of their mean size). Going from the one k-point to the mesh moved 1309 barriers of voids and vacancies by a mean of 0.05 eV (5% of their mean size), and a 3×3×3 mesh then moved 16 voids' barriers by a mean of 0.02 eV (1% of their mean size). VASP's r²SCAN, on the same structures, differed from 23 barriers by a mean of 0.005 eV (0.5% of their mean size). The test of a top's order left 13 voids' barriers unchanged, 12 of them in metallic glasses. Three more, in trial cells of nitrides, gave no comparison, as the repeat found a lower start. No larger cell was tried.", "the_host": {"cells": "3 periodic cells with no surface, chosen from four or five for a low energy and no strong Bragg peak, though so small a cell can be partly ordered or demixed. Learned potentials quenched them from the melt (NEP89, under 1 GPa, at about 100 K/ps; PET-MAD-S 1.6 at about 800 K/ps), with springs to keep hot anions from pairing. The learned PET-MAD-S 1.6 annealed each briefly and kept whichever of 380 or more local disturbances, swaps of unlike atoms among them, lowered it, and r²SCAN relaxed it to about zero stress. Such a glass can still settle further, and a deposited film can be more porous, less pure or crystalline.", "atoms_in_a_cell": {"C": 20, "N": 50, "Ti": 50}, "in_r²SCAN_without_spin": {"density_g_cm3": 4.28, "one_cell's_rough_bulk_modulus_GPa": 150, "states_at_the_Fermi_level_per_eV_and_atom": 0.25, "mean_Bader_charges_e": {"C": -0.75, "N": -1.59, "Ti": 1.89}}}, "over_the_hops": {"on_Ti_sites": {"substitution_energy_eV": {"count": 4, "mean": {"r²SCAN": 4.77, "PBEsol": 4.52, "RPBE": 4.38}, "r²SCAN's_range": [4.09, 5.1], "r²SCAN's_standard_error": 0.23, "methods'_agreement_beyond_0.05_eV": {"on_each_member's_sign": {"agree": 4, "disagree": 0}, "on_each_pair's_order": {"agree": 5, "disagree": 0, "too_close_to_tell": 1}}}, "binding_to_the_vacancy_eV": {"count": 3, "mean": {"r²SCAN": 0.53, "PBEsol": 0.54, "RPBE": 0.46}, "r²SCAN's_range": [1.04], "r²SCAN's_standard_error": 0.26, "methods'_agreement_beyond_0.05_eV": {"on_each_member's_sign": {"agree": 3, "disagree": 0}, "on_each_pair's_order": {"agree": 2, "disagree": 0, "too_close_to_tell": 1}}}, "barrier_eV": {"count": 4, "mean": {"r²SCAN": 1.06, "PBEsol": 0.95, "RPBE": 0.93}, "r²SCAN's_range": [0.37, 1.82], "r²SCAN's_standard_error": 0.31, "methods'_agreement_beyond_0.05_eV": {"on_each_member's_sign": {"agree": 4, "disagree": 0}, "on_each_pair's_order": {"agree": 6, "disagree": 0}}}, "activation_over_the_host's_own_atom_eV": {"count": 3, "mean": {"r²SCAN": -1.0, "PBEsol": -1.08, "RPBE": -1.0}, "r²SCAN's_range": [-2.38], "r²SCAN's_standard_error": 0.69, "methods'_agreement_beyond_0.05_eV": {"on_each_member's_sign": {"agree": 3, "disagree": 0}, "on_each_pair's_order": {"agree": 3, "disagree": 0}}}}}, "hops": [{"hop": 1, "cell": 1, "between_sites_of": "Ti", "doubts": ["Some of these results are doubtful; see the notes after them."], "barrier_eV": {"r²SCAN": 0.37, "PBEsol": 0.23, "RPBE": 0.35}, "end_over_start_eV": {"r²SCAN": 0.34, "PBEsol": 0.16, "RPBE": 0.28}, "substitution_energy_eV": {"r²SCAN": 5.05, "PBEsol": 4.82, "RPBE": 4.69}, "binding_to_the_vacancy_eV": {"r²SCAN": 1.04, "PBEsol": 1.01, "RPBE": 0.98}, "activation_over_the_host's_own_atom_eV": {"r²SCAN": -2.38, "PBEsol": -2.42, "RPBE": -2.2}, "barrier_of_the_host's_own_atom_eV": {"r²SCAN": 1.7, "PBEsol": 1.65, "RPBE": 1.57}, "vacancy's_formation_energy_with_no_guest_eV": {"r²SCAN": 4.59, "PBEsol": 5.22, "RPBE": 3.99}, "log10_of_the_hop's_rate_per_s": {"100 °C": {"r²SCAN": 7.9, "PBEsol": 9.7, "RPBE": 8.1, "spread": 1.8}, "400 °C": {"r²SCAN": 10.4, "PBEsol": 11.4, "RPBE": 10.5, "spread": 1.0}}, "in_r²SCAN": {"with_no_vacancy": {"distance_from_the_site_Å": 0.3, "neighbours": {"C": {"count": 1, "shortest_Å": 2.0, "mean_Å": 2.0}, "N": {"count": 3, "shortest_Å": 1.87, "mean_Å": 1.9}, "Ti": {"count": 5, "shortest_Å": 2.64, "mean_Å": 2.83}}, "charge_e": 1.79, "volume_Å³": 9.9, "moment_μB": 0.0}, "at_the_start": {"neighbours": {"C": {"count": 1, "shortest_Å": 1.93, "mean_Å": 1.93}, "N": {"count": 3, "shortest_Å": 1.8, "mean_Å": 1.86}, "Ti": {"count": 4, "shortest_Å": 2.82, "mean_Å": 2.94}}, "charge_e": 1.93, "volume_Å³": 9.6, "moment_μB": 0.0, "cell's_moment_μB": 0.4, "atoms_near": "N -0.82 1.19 1.07; N 1.80 0.48 -0.22; N -1.34 0.32 -1.32; C 0.41 -1.56 1.06; Ti 2.55 -1.18 0.22; Ti -2.39 1.56 -0.15; Ti -0.62 -0.54 -2.89; N -0.58 -2.40 -1.84; Ti 0.17 -3.07 -0.24; N 1.01 0.33 -3.02; Ti -0.38 3.05 1.19; Ti 2.52 2.19 0.09; Ti -1.32 -2.10 2.25; N -2.88 -0.73 1.82; N 1.24 2.99 -1.38; Ti -1.93 1.15 2.72"}, "at_the_top": {"neighbours": {"C": {"count": 2, "shortest_Å": 1.87, "mean_Å": 1.98}, "N": {"count": 2, "shortest_Å": 1.82, "mean_Å": 1.85}, "Ti": {"count": 6, "shortest_Å": 3.02, "mean_Å": 3.09}}, "charge_e": 1.89, "volume_Å³": 9.3, "moment_μB": 0.0, "atoms_near": "N -1.47 0.92 -0.55; C -0.21 -1.85 -0.19; N 1.38 0.21 -1.27; C -0.44 0.29 2.01; N 0.87 2.45 0.33; C 0.31 -0.24 2.97; N 2.55 -1.28 0.96; Ti 2.27 -1.45 -1.36; Ti -2.64 0.91 1.14; Ti -1.05 2.83 -0.32; Ti 1.94 2.01 -1.34; Ti 1.05 -2.72 1.28; Ti -1.96 -2.38 0.84; Ti 0.43 2.39 2.41; N -1.85 2.73 1.43"}, "moving_most_across_the_top": "Ti, 3.0 Å from the guest", "at_the_end": {"neighbours": {"C": {"count": 2, "shortest_Å": 1.89, "mean_Å": 1.97}, "N": {"count": 2, "shortest_Å": 1.81, "mean_Å": 1.85}, "Ti": {"count": 6, "shortest_Å": 2.82, "mean_Å": 3.06}}, "charge_e": 1.88, "volume_Å³": 9.2, "moment_μB": 0.0}, "jump_Å": 1.6, "neighbours_left_behind": 4, "other_atoms_that_moved_over_1_Å": [], "band": [[0.0, 0.0], [0.1, 0.08], [0.4, 0.29], [0.9, 0.01], [1.5, 0.35], [1.6, 0.37], [1.6, 0.34]], "moved_with_spin": false, "rise_in_the_cell's_pressure_from_start_to_top_GPa": -0.28, "estimated_change_at_a_relaxed_volume_eV": {"barrier": 0.02}}, "notes_on_the_results": {"doubts": ["The end lies under 0.05 eV below the top, on the band or in the single points, so the guest may fall straight back."]}}, {"hop": 2, "cell": 2, "between_sites_of": "Ti", "doubts": ["Some of these results are doubtful; see the notes after them."], "barrier_eV": {"r²SCAN": 1.82, "PBEsol": 1.78, "RPBE": 1.61}, "end_over_start_eV": {"r²SCAN": 1.01, "PBEsol": 1.03, "RPBE": 0.59}, "substitution_energy_eV": {"r²SCAN": 4.09, "PBEsol": 3.83, "RPBE": 3.78}, "binding_to_the_vacancy_eV": {"PBEsol": 0.15}, "activation_over_the_host's_own_atom_eV": {"RPBE": -0.27}, "barrier_of_the_host's_own_atom_eV": {"PBEsol": 1.84, "RPBE": 1.67}, "vacancy's_formation_energy_with_no_guest_eV": {"r²SCAN": 3.32, "PBEsol": 3.8, "RPBE": 2.87}, "log10_of_the_hop's_rate_per_s": {"100 °C": {"r²SCAN": -11.8, "PBEsol": -11.1, "RPBE": -8.9, "spread": 2.9}, "400 °C": {"r²SCAN": -0.5, "PBEsol": -0.2, "RPBE": 1.1, "spread": 1.6}}, "in_r²SCAN": {"with_no_vacancy": {"distance_from_the_site_Å": 0.4, "neighbours": {"C": {"count": 1, "shortest_Å": 1.94, "mean_Å": 1.94}, "N": {"count": 3, "mean_Å": 1.88}, "Ti": {"count": 4, "shortest_Å": 3.0, "mean_Å": 3.08}}, "charge_e": 1.94, "volume_Å³": 8.8, "moment_μB": 0.0, "cell's_moment_μB": 0.3}, "at_the_start": {"neighbours": {"C": {"count": 1, "shortest_Å": 1.95, "mean_Å": 1.95}, "N": {"count": 3, "shortest_Å": 1.85, "mean_Å": 1.88}, "Ti": {"count": 3, "shortest_Å": 2.94, "mean_Å": 3.1}}, "charge_e": 1.98, "volume_Å³": 8.9, "moment_μB": 0.0, "atoms_near": "N -0.76 -1.64 -0.41; N 0.94 0.62 -1.47; N 1.41 -0.32 1.27; C -1.71 0.93 -0.07; N -1.39 -0.52 2.30; Ti 2.29 1.78 -0.48; N 1.00 2.74 0.57; C -2.27 2.13 -0.26; N 1.85 -2.41 -0.77; Ti -2.02 -2.05 1.24; Ti 3.02 -1.10 0.20; Ti -1.78 -1.89 -2.01; Ti -0.50 0.45 -3.21; Ti 0.55 -1.55 2.88; Ti -2.74 0.73 1.89; Ti 2.27 -0.34 -2.53; N -2.24 -0.05 -2.61; Ti 0.03 -3.46 -0.34; N 0.43 -1.35 -3.21"}, "at_the_top": {"neighbours": {"C": {"count": 1, "shortest_Å": 2.01, "mean_Å": 2.01}, "N": {"count": 2, "shortest_Å": 1.87, "mean_Å": 1.88}, "Ti": {"count": 6, "shortest_Å": 2.66, "mean_Å": 3.03}}, "charge_e": 1.4, "volume_Å³": 12.0, "moment_μB": 0.0}, "moving_most_across_the_top": "the guest", "at_the_end": {"neighbours": {"N": {"count": 3, "shortest_Å": 1.95, "mean_Å": 1.98}, "Ti": {"count": 4, "shortest_Å": 2.8, "mean_Å": 2.95}}, "charge_e": 1.27, "volume_Å³": 13.0, "moment_μB": 0.0}, "jump_Å": 2.43, "neighbours_left_behind": 6, "other_atoms_that_moved_over_1_Å": ["Ti 1.7"], "band": [[0.0, 0.0], [0.3, 0.43], [0.7, 1.0], [1.6, 1.77], [2.0, 1.65], [2.3, 1.63], [2.5, 1.31], [2.4, 0.83], [2.5, 0.78], [2.4, 0.93], [2.4, 0.97]], "band's_warnings": ["neb_end_point"], "moved_with_spin": false, "rise_in_the_cell's_pressure_from_start_to_top_GPa": 0.62, "estimated_change_at_a_relaxed_volume_eV": {"barrier": -0.02}}, "notes_on_the_results": {"doubts": ["At the start, a host atom lies over 1 Å from its place in the hop of the host's own atom."]}}, {"hop": 3, "cell": 2, "between_sites_of": "Ti", "no_binding": "The guest's places with and without the vacancy are 1.5 Å apart, so the difference between two sites might count as binding.", "doubts": ["At the start, the guest lies over 1 Å from its place in the hop of the host's own atom."], "barrier_eV": {"r²SCAN": 0.84, "PBEsol": 0.77, "RPBE": 0.85}, "end_over_start_eV": {"r²SCAN": 0.7, "PBEsol": 0.69, "RPBE": 0.73}, "substitution_energy_eV": {"r²SCAN": 5.1, "PBEsol": 4.81, "RPBE": 4.6}, "barrier_of_the_host's_own_atom_eV": {"r²SCAN": 0.81, "PBEsol": 0.87, "RPBE": 0.83}, "vacancy's_formation_energy_with_no_guest_eV": {"r²SCAN": 4.2, "PBEsol": 4.57, "RPBE": 3.5}, "log10_of_the_hop's_rate_per_s": {"100 °C": {"r²SCAN": 1.6, "PBEsol": 2.5, "RPBE": 1.4, "spread": 1.1}, "400 °C": {"r²SCAN": 6.9, "PBEsol": 7.4, "RPBE": 6.8, "spread": 0.6}}, "in_r²SCAN": {"with_no_vacancy": {"distance_from_the_site_Å": 0.2, "neighbours": {"C": {"count": 1, "shortest_Å": 2.38, "mean_Å": 2.38}, "N": {"count": 2, "shortest_Å": 1.93, "mean_Å": 1.93}, "Ti": {"count": 8, "shortest_Å": 2.67, "mean_Å": 2.92}}, "charge_e": 0.97, "volume_Å³": 12.2, "moment_μB": 0.0}, "at_the_start": {"neighbours": {"N": {"count": 3, "shortest_Å": 1.93, "mean_Å": 2.0}, "Ti": {"count": 6, "shortest_Å": 2.75, "mean_Å": 2.99}}, "charge_e": 1.1, "volume_Å³": 14.5, "moment_μB": 0.0, "atoms_near": "N 0.20 1.33 1.38; N -1.85 0.68 -0.23; N 0.35 -1.39 1.52; C 1.42 -1.49 -1.42; Ti -0.86 -0.01 2.61; Ti 0.86 0.02 -2.71; Ti -1.42 2.37 0.98; N 2.00 -2.13 -0.58; N -1.86 -2.30 0.92; Ti 0.04 -3.10 0.24; Ti -2.07 0.44 -2.29; Ti 2.01 2.11 1.28; N -0.39 1.70 -2.76; C -2.25 -1.46 1.93; N 3.28 1.00 0.31; Ti -3.31 0.13 0.94; N -2.58 -1.48 -1.77; Ti 0.90 2.88 -1.95"}, "at_the_top": {"neighbours": {"C": {"count": 2, "shortest_Å": 2.01, "mean_Å": 2.21}, "N": {"count": 4, "shortest_Å": 1.95, "mean_Å": 2.08}, "Ti": {"count": 4, "shortest_Å": 2.68, "mean_Å": 3.0}}, "charge_e": 1.7, "volume_Å³": 10.2, "moment_μB": 0.0, "atoms_near": "N -1.08 1.46 0.71; N -1.08 -1.28 1.09; C -0.29 -1.01 -1.71; N 1.66 1.13 -0.31; N 0.45 -1.96 -1.19; C 1.80 -0.74 1.42; Ti 0.61 2.50 0.75; C 1.38 0.05 2.48; Ti -2.30 0.16 1.94; Ti 0.09 -1.92 2.49; Ti -1.42 -2.82 -0.36; C 1.32 1.49 2.62; Ti -0.51 0.25 -3.27; C 2.72 -1.74 1.10; Ti 1.33 -3.16 -0.10; Ti 3.41 0.28 0.35; N 0.87 1.71 -3.02"}, "moving_most_across_the_top": "the guest", "at_the_end": {"neighbours": {"C": {"count": 2, "shortest_Å": 1.99, "mean_Å": 2.03}, "N": {"count": 4, "shortest_Å": 1.99, "mean_Å": 2.13}, "Ti": {"count": 3, "shortest_Å": 2.67, "mean_Å": 2.94}}, "charge_e": 1.71, "volume_Å³": 9.8, "moment_μB": 0.0}, "jump_Å": 1.74, "neighbours_left_behind": 5, "other_atoms_that_moved_over_1_Å": [], "band": [[0.0, 0.0], [0.3, 0.23], [0.7, 0.28], [1.1, 0.17], [1.1, 0.28], [1.2, 0.42], [1.5, 0.81], [1.7, 0.69]], "other_bands'_tops_eV": ["0.85"], "moved_with_spin": false, "rise_in_the_cell's_pressure_from_start_to_top_GPa": -0.01, "estimated_change_at_a_relaxed_volume_eV": {"barrier": 0.0}}}, {"hop": 4, "cell": 3, "between_sites_of": "Ti", "barrier_eV": {"r²SCAN": 1.22, "PBEsol": 1.0, "RPBE": 0.9}, "end_over_start_eV": {"r²SCAN": 0.39, "PBEsol": 0.28, "RPBE": 0.26}, "substitution_energy_eV": {"r²SCAN": 4.83, "PBEsol": 4.64, "RPBE": 4.45}, "binding_to_the_vacancy_eV": {"r²SCAN": 0.33, "PBEsol": 0.47, "RPBE": 0.19}, "activation_over_the_host's_own_atom_eV": {"r²SCAN": -0.4, "PBEsol": -0.61, "RPBE": -0.54}, "barrier_of_the_host's_own_atom_eV": {"r²SCAN": 1.29, "PBEsol": 1.15, "RPBE": 1.25}, "vacancy's_formation_energy_with_no_guest_eV": {"r²SCAN": 3.02, "PBEsol": 3.43, "RPBE": 2.49}, "log10_of_the_hop's_rate_per_s": {"100 °C": {"r²SCAN": -3.6, "PBEsol": -0.7, "RPBE": 0.7, "spread": 4.3}, "400 °C": {"r²SCAN": 4.0, "PBEsol": 5.6, "RPBE": 6.4, "spread": 2.4}}, "in_r²SCAN": {"with_no_vacancy": {"distance_from_the_site_Å": 0.4, "neighbours": {"C": {"count": 2, "shortest_Å": 1.96, "mean_Å": 1.97}, "N": {"count": 2, "mean_Å": 1.85}, "Ti": {"count": 6, "shortest_Å": 2.82, "mean_Å": 3.01}}, "charge_e": 1.72, "volume_Å³": 9.7, "moment_μB": 0.0, "cell's_moment_μB": 0.5}, "at_the_start": {"neighbours": {"C": {"count": 2, "shortest_Å": 1.94, "mean_Å": 1.95}, "N": {"count": 2, "shortest_Å": 1.84, "mean_Å": 1.86}, "Ti": {"count": 5, "shortest_Å": 2.77, "mean_Å": 3.02}}, "charge_e": 1.84, "volume_Å³": 9.3, "moment_μB": 0.0, "cell's_moment_μB": 0.3, "atoms_near": "N -1.73 0.53 0.35; N 0.85 1.33 -1.02; C -0.52 -1.72 -0.73; C 1.38 -0.46 1.32; N 2.23 -0.94 0.36; Ti -0.65 2.57 -0.80; C -0.70 -1.66 -2.11; N 0.47 2.32 1.46; Ti -2.70 -1.13 -0.65; Ti 1.26 -2.80 -0.14; Ti 0.87 0.87 2.87; Ti 2.22 2.15 0.49; Ti -2.29 -0.16 2.44"}, "at_the_top": {"neighbours": {"C": {"count": 2, "shortest_Å": 2.11, "mean_Å": 2.19}, "N": {"count": 2, "shortest_Å": 1.85, "mean_Å": 1.89}, "Ti": {"count": 4, "shortest_Å": 2.64, "mean_Å": 2.86}}, "charge_e": 1.26, "volume_Å³": 13.3, "moment_μB": 0.0, "cell's_moment_μB": 0.3, "atoms_near": "N 1.15 1.39 0.38; N -1.45 0.61 1.11; C -0.85 -1.86 -0.52; C -0.70 -1.97 0.87; Ti -1.13 -0.82 -2.24; Ti -0.48 2.40 1.06; Ti -2.63 -1.14 0.72; N 2.11 -0.89 1.89; C -2.36 1.16 -1.51; N 2.34 -2.03 -0.67; Ti 1.19 -2.73 1.11; N 0.75 -0.95 -2.95; C 1.45 -0.36 2.86; N -1.56 1.15 -2.59; N -2.38 2.23 -0.64; Ti 1.08 -2.71 -1.81; Ti 1.98 2.74 -0.83; C -3.26 0.05 -1.23"}, "moving_most_across_the_top": "C, 2.1 Å from the guest", "at_the_end": {"neighbours": {"N": {"count": 4, "shortest_Å": 1.82, "mean_Å": 2.02}, "Ti": {"count": 4, "shortest_Å": 2.62, "mean_Å": 2.79}}, "charge_e": 1.46, "volume_Å³": 11.0, "moment_μB": 0.0}, "jump_Å": 2.84, "neighbours_left_behind": 8, "other_atoms_that_moved_over_1_Å": [], "band": [[0.0, 0.0], [0.1, 0.19], [0.8, 1.0], [1.5, 1.17], [1.6, 0.48], [1.6, 0.18], [2.1, 0.09], [2.7, 0.26], [2.8, 0.49], [2.8, 0.34]], "band's_warnings": ["neb_end_point"], "other_bands'_tops_eV": ["1.69"], "moved_with_spin": false, "rise_in_the_cell's_pressure_from_start_to_top_GPa": 0.85, "estimated_change_at_a_relaxed_volume_eV": {"barrier": -0.01}}}], "run_times": ["r²SCAN relaxations and elastic bands in our DFT code, for a hop into a vacancy, 4 runs (119 atoms): 29 to 48 s each on one H200.", "searches for lower electronic states, and single points in r²SCAN, PBEsol and RPBE, in our DFT code, 7 runs (119 to 120 atoms): 31 to 98 s each on one H200.", "a search for paths on the learned potential PET-MAD-S 1.6, 4 runs (119 atoms): 597 to 741 s each on 4 vCPUs (AMD EPYC).", "r²SCAN relaxations and elastic bands in our DFT code, for a hop into a vacancy, 4 runs (119 atoms): 786 to 2,810 s each on 16 vCPUs (AMD EPYC 9755, Intel Xeon 6975P-C, Intel Xeon Platinum 8259CL).", "searches for lower electronic states, and single points in r²SCAN, PBEsol and RPBE, in our DFT code, 4 runs (119 atoms): 77 to 117 s each on one H100.", "r²SCAN relaxations in our DFT code, of a guest on the host's site, 4 runs (120 atoms): 195 to 283 s each on 8 vCPUs (AMD EPYC).", "searches for lower electronic states, and single points in r²SCAN, PBEsol and RPBE, in our DFT code, 4 runs (120 atoms): 1,074 to 1,961 s each on 16 vCPUs (AMD EPYC 9755, Intel Xeon, Intel Xeon Platinum 8488C).", "r²SCAN relaxation of an element's crystal in our DFT code, 2 runs (2 atoms): 7 to 12 s each on 8 vCPUs (AMD EPYC).", "PBEsol relaxation of an element's crystal in our DFT code, 2 runs (2 atoms): 6 to 8 s each on 8 vCPUs (AMD EPYC).", "RPBE relaxation of an element's crystal in our DFT code, 2 runs (2 atoms): 7 to 8 s each on 8 vCPUs (AMD EPYC)."]}